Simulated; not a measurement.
{"series": "AlN with 4 La on cation sites, in a cell of 48 formula units, as a film", "what_changes": "the strain", "about": "These values are gathered from the members' own records, and the series may have further members that aren't given here. A pair of members is compared in the methods that have both. The methods disagree on it if two put it in opposite orders, each by more than any stated margin, and it's otherwise too close to tell if one is within that margin. Signs are counted likewise. A percentage is null where the mean size is within the margin. Agreement between methods doesn't show that they're right.", "quantities": [{"quantity": "the wurtzite phase's gap, in eV", "methods_and_checks": ["DFT, from structures that the learned potential PET-MAD proposed. Each semilocal functional has its own relaxations, and any other method is a single point on those of r²SCAN+rVV10. A film is a bulk cell, strained from its own composition's stress-free wurtzite phase. The gap counts a defect's level. The nearest checks against measurements follow. The HSE06 gap, against AlScN, AlBN, AlYN and ZnMgO films: 12% off on 13 values (mark 10%); the changes are 39% off; 7 of 8 go the right way. This missed our marks."], "members": [{"member": "-3%", "r²SCAN+rVV10": 3.44, "r²SCAN": 3.47, "PBEsol": 2.8, "LDA": 2.93, "HSE06": 4.3}, {"member": "-2%", "r²SCAN+rVV10": 3.44, "r²SCAN": 3.46, "PBEsol": 2.8, "LDA": 2.93, "HSE06": 4.29}, {"member": "-1%", "r²SCAN+rVV10": 3.42, "r²SCAN": 3.44, "PBEsol": 2.79, "LDA": 2.92, "HSE06": 4.26}, {"member": "0%", "r²SCAN+rVV10": 3.4, "r²SCAN": 3.42, "PBEsol": 2.77, "LDA": 2.91, "HSE06": 4.23}, {"member": "1%", "r²SCAN+rVV10": 3.37, "r²SCAN": 3.39, "PBEsol": 2.75, "LDA": 2.9, "HSE06": 4.2}, {"member": "2%", "r²SCAN+rVV10": 3.34, "r²SCAN": 3.36, "PBEsol": 2.73, "LDA": 2.88, "HSE06": 4.16}, {"member": "3%", "r²SCAN+rVV10": 3.3, "r²SCAN": 3.32, "PBEsol": 2.69, "LDA": 2.86, "HSE06": 4.1}], "agreement": {"margin": 0.03, "all methods": {"on_each_member's_sign": {"agree": 7, "disagree": 0}, "on_each_pair's_order": {"agree": 8, "disagree": 0, "too_close_to_tell": 13}}, "r²SCAN against r²SCAN+rVV10": {"on_each_member's_sign": {"agree": 7, "disagree": 0}, "on_each_pair's_order": {"agree": 15, "disagree": 0, "too_close_to_tell": 6}, "mean_difference": 0.0214, "mean_absolute_difference_as_percent_of_the_mean_size": 0.6, "mean_absolute_difference_in_changes_between_members_as_percent_of_their_mean_size": 4.5}, "PBEsol against r²SCAN+rVV10": {"on_each_member's_sign": {"agree": 7, "disagree": 0}, "on_each_pair's_order": {"agree": 13, "disagree": 0, "too_close_to_tell": 8}, "mean_difference": -0.626, "mean_absolute_difference_as_percent_of_the_mean_size": 18.5, "mean_absolute_difference_in_changes_between_members_as_percent_of_their_mean_size": 23.9}, "LDA against r²SCAN+rVV10": {"on_each_member's_sign": {"agree": 7, "disagree": 0}, "on_each_pair's_order": {"agree": 8, "disagree": 0, "too_close_to_tell": 13}, "mean_difference": -0.483, "mean_absolute_difference_as_percent_of_the_mean_size": 14.3, "mean_absolute_difference_in_changes_between_members_as_percent_of_their_mean_size": 50.7}, "HSE06 against r²SCAN+rVV10": {"on_each_member's_sign": {"agree": 7, "disagree": 0}, "on_each_pair's_order": {"agree": 15, "disagree": 0, "too_close_to_tell": 6}, "mean_difference": 0.833, "mean_absolute_difference_as_percent_of_the_mean_size": 24.6, "mean_absolute_difference_in_changes_between_members_as_percent_of_their_mean_size": 37.3}}}, {"quantity": "the barrier to uniform reversal by the layered hexagonal structure, in meV per formula unit", "methods_and_checks": ["DFT, from structures that the learned potential PET-MAD proposed. Each semilocal functional has its own relaxations, and any other method is a single point on those of r²SCAN+rVV10. A film is a bulk cell, strained from its own composition's stress-free wurtzite phase. A barrier is its top over the starting state, so it leaves out the larger climb from any lower structure on the way. Barriers have no measured values. The nearest checks against measurements follow, for r²SCAN+rVV10. The steepest slope of a uniform reversal's energy against its polarisation, in stress-free cells, against alloy films' coercive fields: 4.0 times as large on 9 values (mark 50%). This missed our marks. In clamped AlScN it's 6 times. Films switch by nuclei and moving walls. That slope's relative changes, against those of coercive fields: the changes are 39% off; 12 of 14 go the right way. This met our marks."], "members": [{"member": "-3%", "note": "Its own record lists a doubt. In r²SCAN the band by the layered hexagonal structure settled on another way than in r²SCAN+rVV10, so its top (544.2 meV per formula unit) isn't counted as this route's barrier.", "r²SCAN+rVV10": 581.7, "PBEsol": 561.2, "LDA": 581.5, "HSE06": 574.5}, {"member": "-2%", "r²SCAN+rVV10": 549.4, "r²SCAN": 538.2, "PBEsol": 525.4, "LDA": 542.5, "HSE06": 543.5}, {"member": "-1%", "r²SCAN+rVV10": 504.2, "r²SCAN": 497.9, "PBEsol": 473.0, "LDA": 488.3, "HSE06": 498.7}, {"member": "0%", "r²SCAN+rVV10": 446.0, "r²SCAN": 444.3, "PBEsol": 408.5, "LDA": 421.3, "HSE06": 439.7}, {"member": "1%", "r²SCAN+rVV10": 383.8, "r²SCAN": 385.3, "PBEsol": 344.4, "LDA": 354.3, "HSE06": 378.1}, {"member": "2%", "r²SCAN+rVV10": 323.2, "r²SCAN": 326.9, "PBEsol": 283.5, "LDA": 290.5, "HSE06": 318.2}, {"member": "3%", "r²SCAN+rVV10": 265.0, "r²SCAN": 270.2, "PBEsol": 225.9, "LDA": 230.4, "HSE06": 260.8}], "agreement": {"margin": 2.0, "all methods": {"on_each_member's_sign": {"agree": 7, "disagree": 0}, "on_each_pair's_order": {"agree": 21, "disagree": 0}}, "PBEsol against r²SCAN+rVV10": {"on_each_member's_sign": {"agree": 7, "disagree": 0}, "on_each_pair's_order": {"agree": 21, "disagree": 0}, "mean_difference": -33.1, "mean_absolute_difference_as_percent_of_the_mean_size": 7.6, "mean_absolute_difference_in_changes_between_members_as_percent_of_their_mean_size": 6.3}, "LDA against r²SCAN+rVV10": {"on_each_member's_sign": {"agree": 7, "disagree": 0}, "on_each_pair's_order": {"agree": 21, "disagree": 0}, "mean_difference": -20.6, "mean_absolute_difference_as_percent_of_the_mean_size": 4.7, "mean_absolute_difference_in_changes_between_members_as_percent_of_their_mean_size": 11.1}, "HSE06 against r²SCAN+rVV10": {"on_each_member's_sign": {"agree": 7, "disagree": 0}, "on_each_pair's_order": {"agree": 21, "disagree": 0}, "mean_difference": -5.69, "mean_absolute_difference_as_percent_of_the_mean_size": 1.3, "mean_absolute_difference_in_changes_between_members_as_percent_of_their_mean_size": 0.8}, "r²SCAN against r²SCAN+rVV10": {"on_each_member's_sign": {"agree": 6, "disagree": 0}, "on_each_pair's_order": {"agree": 15, "disagree": 0}, "mean_difference": -1.47, "mean_absolute_difference_as_percent_of_the_mean_size": 1.2, "mean_absolute_difference_in_changes_between_members_as_percent_of_their_mean_size": 5.7}}}, {"quantity": "the barrier on the lowest free path found, in meV per formula unit", "methods_and_checks": ["DFT, from structures that the learned potential PET-MAD proposed. Each semilocal functional has its own relaxations, and any other method is a single point on those of r²SCAN+rVV10. A film is a bulk cell, strained from its own composition's stress-free wurtzite phase. A barrier is its top over the starting state, so it leaves out the larger climb from any lower structure on the way. On a free path the rows of atoms needn't reverse in step, so its barrier depends on the cell's size. The main method is r²SCAN+rVV10. The other methods have only the saddle that is highest in the main one. Barriers have no measured values. The nearest checks against measurements follow, for r²SCAN+rVV10. The steepest slope of a uniform reversal's energy against its polarisation, in stress-free cells, against alloy films' coercive fields: 4.0 times as large on 9 values (mark 50%). This missed our marks. In clamped AlScN it's 6 times. Films switch by nuclei and moving walls. That slope's relative changes, against those of coercive fields: the changes are 39% off; 12 of 14 go the right way. This met our marks."], "members": [{"member": "-3%", "r²SCAN+rVV10": 58.5, "r²SCAN": 52.0, "PBEsol": 61.2, "LDA": 64.6, "HSE06": 52.3}, {"member": "-2%", "r²SCAN+rVV10": 55.6, "r²SCAN": 53.4, "PBEsol": 53.1, "LDA": 55.7, "HSE06": 52.6}, {"member": "-1%", "r²SCAN+rVV10": 54.5, "r²SCAN": 49.4, "PBEsol": 57.2, "LDA": 60.0, "HSE06": 50.5}, {"member": "0%", "r²SCAN+rVV10": 58.6, "r²SCAN": 53.1, "PBEsol": 60.0, "LDA": 62.9, "HSE06": 53.8}, {"member": "1%", "r²SCAN+rVV10": 58.0, "r²SCAN": 53.2, "PBEsol": 58.8, "LDA": 61.9, "HSE06": 53.4}, {"member": "2%", "r²SCAN+rVV10": 58.8, "r²SCAN": 55.1, "PBEsol": 58.4, "LDA": 60.8, "HSE06": 55.5}, {"member": "3%", "r²SCAN+rVV10": 55.5, "r²SCAN": 51.5, "PBEsol": 55.5, "LDA": 57.9, "HSE06": 51.8}], "agreement": {"margin": 2.0, "all methods": {"on_each_member's_sign": {"agree": 7, "disagree": 0}, "on_each_pair's_order": {"agree": 2, "disagree": 3, "too_close_to_tell": 16}}, "r²SCAN against r²SCAN+rVV10": {"on_each_member's_sign": {"agree": 7, "disagree": 0}, "on_each_pair's_order": {"agree": 5, "disagree": 0, "too_close_to_tell": 16}, "mean_difference": -4.54, "mean_absolute_difference_as_percent_of_the_mean_size": 8.0, "mean_absolute_difference_in_changes_between_members_as_percent_of_their_mean_size": 80.0}, "PBEsol against r²SCAN+rVV10": {"on_each_member's_sign": {"agree": 7, "disagree": 0}, "on_each_pair's_order": {"agree": 10, "disagree": 0, "too_close_to_tell": 11}, "mean_difference": 0.671, "mean_absolute_difference_as_percent_of_the_mean_size": 2.6, "mean_absolute_difference_in_changes_between_members_as_percent_of_their_mean_size": 105.5}, "LDA against r²SCAN+rVV10": {"on_each_member's_sign": {"agree": 7, "disagree": 0}, "on_each_pair's_order": {"agree": 10, "disagree": 0, "too_close_to_tell": 11}, "mean_difference": 3.47, "mean_absolute_difference_as_percent_of_the_mean_size": 6.1, "mean_absolute_difference_in_changes_between_members_as_percent_of_their_mean_size": 122.3}, "HSE06 against r²SCAN+rVV10": {"on_each_member's_sign": {"agree": 7, "disagree": 0}, "on_each_pair's_order": {"agree": 5, "disagree": 0, "too_close_to_tell": 16}, "mean_difference": -4.23, "mean_absolute_difference_as_percent_of_the_mean_size": 7.4, "mean_absolute_difference_in_changes_between_members_as_percent_of_their_mean_size": 61.4}}}, {"quantity": "the polarisation that reverses by the layered hexagonal structure, in μC/cm²", "methods_and_checks": ["DFT, from structures that the learned potential PET-MAD proposed. Each semilocal functional has its own relaxations, and any other method is a single point on those of r²SCAN+rVV10. A film is a bulk cell, strained from its own composition's stress-free wurtzite phase. The nearest checks against measurements follow, for r²SCAN+rVV10. The polarisation, against the remanent one of AlScN, AlBN, AlYN, AlGdN, GaScN and ZnMgO films: 7% off on 15 values (mark 10%); the changes are 37% off; 6 of 6 go the right way. This met our marks."], "members": [{"member": "-3%", "r²SCAN+rVV10": 141.9, "r²SCAN": 141.3, "PBEsol": 141.2, "LDA": 143.7}, {"member": "-2%", "r²SCAN+rVV10": 136.9, "r²SCAN": 136.4, "PBEsol": 136.1, "LDA": 138.4}, {"member": "-1%", "r²SCAN+rVV10": 132.0, "r²SCAN": 131.6, "PBEsol": 131.1, "LDA": 133.3}, {"member": "0%", "r²SCAN+rVV10": 127.2, "r²SCAN": 127.0, "PBEsol": 126.1, "LDA": 128.2}, {"member": "1%", "r²SCAN+rVV10": 122.6, "r²SCAN": 122.4, "PBEsol": 121.2, "LDA": 123.1}, {"member": "2%", "r²SCAN+rVV10": 117.9, "r²SCAN": 117.9, "PBEsol": 116.2, "LDA": 118.0}, {"member": "3%", "r²SCAN+rVV10": 113.3, "r²SCAN": 113.3, "PBEsol": 111.2, "LDA": 112.8}], "agreement": {"margin": 0.3, "all methods": {"on_each_member's_sign": {"agree": 7, "disagree": 0}, "on_each_pair's_order": {"agree": 21, "disagree": 0}}, "r²SCAN against r²SCAN+rVV10": {"on_each_member's_sign": {"agree": 7, "disagree": 0}, "on_each_pair's_order": {"agree": 21, "disagree": 0}, "mean_difference": -0.271, "mean_absolute_difference_as_percent_of_the_mean_size": 0.2, "mean_absolute_difference_in_changes_between_members_as_percent_of_their_mean_size": 2.3}, "PBEsol against r²SCAN+rVV10": {"on_each_member's_sign": {"agree": 7, "disagree": 0}, "on_each_pair's_order": {"agree": 21, "disagree": 0}, "mean_difference": -1.24, "mean_absolute_difference_as_percent_of_the_mean_size": 1.0, "mean_absolute_difference_in_changes_between_members_as_percent_of_their_mean_size": 4.9}, "LDA against r²SCAN+rVV10": {"on_each_member's_sign": {"agree": 7, "disagree": 0}, "on_each_pair's_order": {"agree": 21, "disagree": 0}, "mean_difference": 0.814, "mean_absolute_difference_as_percent_of_the_mean_size": 0.8, "mean_absolute_difference_in_changes_between_members_as_percent_of_their_mean_size": 7.9}}}]}